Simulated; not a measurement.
{"formula": "AgMnInTe3", "space_group": "Cm", "property": "lattice thermal conductivity", "of": {"temperature_K": 600}, "method": {"name": "the phonons' Boltzmann equation with three-phonon, four-phonon and isotope scattering but none by spins, and wave-like tunnelling between branches, on forces from r²SCAN+rVV10", "program": "The DFT code, phono3py 4.13 and FourPhonon 1.3, with our own scripts for the force constants", "known_error": "In our tests near 300 K, some in PBEsol, crystals that were too anharmonic for this method or had imaginary modes came out at 0.3 to 4 times the measured value."}, "notes": ["The crystal is taken as perfectly ordered, and any mixing of its elements on one kind of site, as in a solid solution, would usually lower the conductivity, and greatly if their masses differ widely.", "An element's sites are numbered in the order in which the structure lists them.", "Wavevectors q are in the reciprocal axes of the conventional cell.", "The values leave out spin–orbit coupling.", "The remaining notes are on the crystal's structure and ground state.", "Without a U, the gap in r²SCAN+rVV10 of a compound with moments on an open d shell can be several times too narrow.", "r²SCAN+rVV10 can choose the wrong magnetic order, or give one to a crystal that really has none."], "caution": "Some of these results are doubtful; see the notes after them.", "values": {"conductivity_W_per_m_K": null}, "structure": {"cell": {"a": 14.939, "b": 4.511, "c": 6.404, "beta": 115.21}, "sites": [["Ag", "2a", 0, 0, 0], ["Mn", "2a", 0.3362, 0, 0.3369], ["In", "2a", 0.6657, 0, 0.6827], ["Te", "2a", 0.17, 0, 0.4168], ["Te", "2a", 0.4946, 0, 0.7472], ["Te", "2a", 0.8357, 0, 0.1008]], "relaxed_in": "r²SCAN+rVV10", "starting_structure": "a calculated one, made by putting other elements into a structure from the Materials Project or the Crystallography Open Database and relaxing it with the learned potential PET-OMat"}, "ground_state": {"method": "r²SCAN+rVV10", "program": "dft", "energy_above_hull_meV_per_atom": 21, "magnetic_order": "antiferromagnetic"}, "notes_on_the_results": {"notes": ["The conductivity isn't settled, since in displacements as large as thermal motion's at 600 K the cubic forces are 35.2% of the harmonic ones, and we trust force constants of the lattice at rest only up to 30%. The fitted force constants give no imaginary phonon.", "Its phonons' widths are on average 8.8% of their frequencies, where we trust this perturbation theory only up to 8%. Without four-phonon scattering, whose calculated rates are unsure once they are so high, the mean width would be 4.1%. The solution itself came to 0.74 W/(m K), as a mean over directions. That and the figures below may be far off, and count as no values. In our tests, crystals that were too anharmonic mostly came out at 0.4 to 0.9 times their measured conductivities, but CuI at 4 times. The force constants were fitted to the forces in 118 randomly displaced supercells, with Born charges found by perturbation theory with PBEsol+U, on the crystal as relaxed in that, with a U of 3.9 eV on Mn.", "By direction, the solution came to 0.69 W/(m K) along a, 0.86 along b and 0.67 along c.", "The forces are those of the antiferromagnetic state that was calculated, at 0 K. Its spins then have less symmetry than the crystal, so the fit averages the force constants over their domains, and misses the harmonic forces by 0.7%. Heat that the spins carry is left out, and so is their scattering of phonons. That scattering would lower the lattice's part, above all where the spins are disordered. In our test at 300 K, MnF₂, MnO and MnTe, and NiO and Fe₂O₃ with a U, came out at 0.7 to 1.4 times their measured conductivities, but Cr₂O₃ at 3.4 times.", "The heat capacity is 1.26 MJ/(m³ K). In displacements as large as classical thermal motion's, the cubic forces are 35% of the harmonic ones. The strongest bonds set that figure, which says little of a loosely held atom. Over all the modes, most of which carry little heat, the phonons' widths are on average 8.8% of their frequencies, and would be 4.1% without four-phonon scattering. Four-phonon collisions make 46% of the scattering of those that carry the heat.", "Half of the heat is carried by phonons below 20 cm⁻¹, and nine tenths below 65, in a spectrum that reaches 209. Half is carried by free paths of over 21 nm, in modes that hold 0.67% of the heat capacity. Half is carried by phonons that are faster than 1.5 km/s, and half by those that live longer than 13 ps. These medians follow whichever modes still carry the heat, so more scattering can raise them.", "By frequency, in steps of 10 cm⁻¹ from zero, the shares of the heat are 15, 35, 16, 10, 9, 4, 3, 2 and 2%, with 4% above 90. By branch, counted from the lowest at each wavevector, the first 6 carry 28, 28, 12, 9, 5 and 5%, and the other 12 together 13%.", "These are the 8 modes with the largest shares of the heat on this mesh of 2,210 wavevectors, each with its number of equivalent wavevectors, its frequency, speed and lifetime, and their joint share: branch 2 at q = (0, 1/17, 1/13), ×4, 10 cm⁻¹, 1.9 km/s, 64 ps, 2.2%; branch 1 at q = (0, 0, 1/13), ×2, 6 cm⁻¹, 1.6 km/s, 170 ps, 2.2%; branch 3 at q = (1/5, 0, 0), ×2, 17 cm⁻¹, 3.3 km/s, 35 ps, 2.2%; branch 1 at q = (1/5, 1/17, −1/13), ×4, 7 cm⁻¹, 1.3 km/s, 120 ps, 1.9%; branch 1 at q = (1/5, 0, −1/13), ×2, 7 cm⁻¹, 1.5 km/s, 140 ps, 1.8%; branch 3 at q = (1/5, 0, −1/13), ×2, 17 cm⁻¹, 3.4 km/s, 27 ps, 1.7%; branch 2 at q = (0, 1/17, 0), ×2, 8 cm⁻¹, 1.9 km/s, 88 ps, 1.7%; branch 2 at q = (0, 0, 1/13), ×2, 7 cm⁻¹, 1.6 km/s, 120 ps, 1.7%. The modes nearest Γ also stand for the longer waves that the mesh misses, so their shares, and those of the lowest frequencies, depend on the mesh. The four-phonon rates are sampled at random, so the lifetime and share of a mode that is scattered mostly that way can be far off.", "It would be 99% higher without four-phonon scattering, the same with one isotope of each element, and 1% lower by relaxation times, which treat every collision as resisting the flow. The rise without four-phonon scattering is more than those collisions' share suggests, partly since it rests on modes with little other scattering, which are sampled coarsely. Tunnelling between modes gives 14% of it, or 0.11 W/(m K), which is left out of the shares of the heat above. Our own correction for the longest sound waves, which phono3py's mesh samples poorly, gives 11% of the conductivity. In grains of 100 nm, whose walls scatter every phonon, it is 0.58 W/(m K), or 78% as much. That includes 0.11 W/(m K) of tunnelling, which was calculated again with the walls' scattering added to the modes' widths. Of the heat in those grains, tunnelling aside, half is carried below 27 cm⁻¹ and nine tenths below 74, and the lowest three branches carry 58%. With tunnelling, the conductivity within such a grain is 0.53 W/(m K) along a, 0.70 along b and 0.49 along c. Tunnelling isn't calculated again for the mean values without four-phonon scattering and with one isotope of each element, but is held at 0.11 W/(m K).", "By the fitted force constants, the lowest optical mode at Γ is 27 cm⁻¹, moving the atoms mostly along b, with 48% of its kinetic energy on Te (27% on Te2 and 14% on Te3) and 37% on Ag; and the lowest mode of the waves that double the cell, at the zone-boundary point q = (1, 0, 0), is 20 cm⁻¹, moving the atoms mostly along b, with 50% of its kinetic energy on Te (37% on Te2) and 41% on Ag. Under 40 cm⁻¹ the fit can be off by tens of cm⁻¹, and can hide a weak instability. A mode can be low because its atoms are heavy, so these shares needn't show which atom is held most loosely.", "At 600 K its phonons are strongly damped. Heat then also shifts their frequencies, which is left out, and can change the value by a third or more.", "A separate calculation of its harmonic spectrum, by frozen waves, found no imaginary mode at its own wavevectors."]}, "run_times": {"this_property": ["Drawing of randomly displaced supercells: 2 s on 4 vCPUs (Intel Xeon).", "r²SCAN+rVV10 single point, 122 runs (spin-polarised): from 16 s (36 atoms, 6 k-points) to 2.1 min (60 atoms, 4 k-points) on 16 vCPUs, summing to 78 min.", "PBEsol+U single point, 4 runs (12 atoms, spin-polarised): from 8 s (18 k-points, light settings) to 22 s (24 k-points) on 4 vCPUs (AMD EPYC), summing to 53 s.", "PBEsol+U single point, 2 runs (12 atoms, spin-polarised): 20 s (100 k-points) and 24 s (128 k-points) on 16 vCPUs (AMD EPYC).", "PBEsol+U search for the lowest filling of the orbitals, 2 runs (12 atoms, 8 k-points, spin-polarised, light settings): 6 to 14 s each on 4 vCPUs (AMD EPYC).", "PBEsol+U relaxation (12 atoms, 60 k-points, spin-polarised, 6 steps): 34 s on 16 vCPUs (AMD EPYC).", "PBEsol+U single point with band energies, 2 runs (12 atoms, 100 k-points, spin-polarised): 37 s (bands at 29 k-points) and 63 s (bands at 197 k-points) on 16 vCPUs (AMD EPYC).", "PBEsol+U DFPT permittivity and Born charges with their ground state (12 atoms, 100 k-points, further k-points of its own for the field's response, spin-polarised): 7.1 min on 16 vCPUs (AMD EPYC).", "phono3py and FourPhonon, phonon Boltzmann transport with three-phonon scattering and randomly sampled four-phonon processes, after a fit of force constants to given forces (6 atoms, 2,210 three-phonon q-points): 6.5 min on 16 vCPUs (AMD EPYC).", "Together these used 25 vCPU-hours."]}}